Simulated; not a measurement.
{"formula": "Ca2CuAu4Ge3", "space_group": "P-4m2", "property": "relaxed structure and formation energy", "method": {"name": "r²SCAN", "program": "our DFT code", "known_error": "On alloys and other crystals with few anions or none in our tests, it missed measured formation enthalpies by 0.05 eV per atom and volumes by 1.5% on average. Its competing phases and elements may have used any of our builds. Put on one zero, their energies agreed within 0.13 meV per atom in nine of ten, but about one magnetic run in fifty ended in another state."}, "notes": ["A learned potential took the relaxation's first steps, and DFT finished it. No distortion of lower symmetry was looked for, except any that an order of spins or orbitals brings, so the crystal may be unstable against one.", "The values with spin–orbit coupling rest on a further run, with no atom moved. All the others leave it out. In our tests on six compounds, our DFT code and VASP differed by 0.01 eV per atom on average in the coupling's effect on the formation energy.", "The hull is built from a list of measured and predicted phases of these elements, in the same method. Most of those were relaxed by a learned potential and then loosely by DFT, which in a few left the potential's cell as it was.", "In our tests the cohesive energies of 22 transition metals missed by 0.4 eV per atom on average, and a compound carries its elements' errors in proportion.", "The states at the Fermi level are averaged over about 0.1 eV.", "A label such as Au1 counts that element's sites, in the structure's order.", "The formation energy is relative to fcc Ca, fcc Cu, fcc Au and diamond Ge.", "Our list of phases has no other structure of this formula, so none was compared."], "values": {"formation_energy_eV_per_atom": -0.444, "energy_above_hull_meV_per_atom": 54, "cohesive_energy_eV_per_atom": 3.78, "band_gap_eV": 0.0, "states_at_fermi_level_per_eV_per_atom": 0.33, "unenhanced_sommerfeld_coefficient_mJ_per_K2_per_mol_of_atoms": 0.79, "density_g_per_cm3": 9.52, "volume_Å3_per_atom": 20.04, "magnetic_order": "none", "formation_energy_with_spin_orbit_eV_per_atom": -0.463, "band_gap_with_spin_orbit_eV": 0.0, "states_at_fermi_level_with_spin_orbit_per_eV_per_atom": 0.34, "dimensions_of_bonding": 3, "is_polar": false, "nearest_neighbours_Å": {"Au–Ge": 2.48, "Cu–Au": 2.56, "Ca–Ge": 3.32}, "neighbours": {"Ca": "6 Ge (4 at 3.32 and 2 at 3.40 Å), 8 Au (4 at 3.36 and 4 at 3.41 Å) and 2 Cu at 3.40 Å [1 more Ge at 4.04 Å]", "Cu": "4 Au at 2.56 Å, 4 Ge at 3.10 Å and 4 Ca at 3.40 Å", "Au1 and Au2": "4 Ge at 2.61 Å, 4 Au at 3.10 Å and 4 Ca at 3.41 Å", "Au3": "3 Ge (1 at 2.48 and 2 at 2.56 Å), 2 Cu at 2.56 Å and 4 Ca at 3.36 Å", "Ge1": "4 Au at 2.56 Å, 4 Cu at 3.10 Å and 4 Ca at 3.40 Å [distorted cuboctahedron]", "Ge2": "5 Au (1 at 2.48 and 4 at 2.61 Å) and 4 Ca at 3.32 Å"}, "lowest_mixture_of_other_formulas": [{"formula": "Ca3Au9Ge2", "space_group": "Pnnm", "share_of_atoms": 0.389, "formation_energy_eV_per_atom": -0.557, "structure_is_from": "the Materials Project"}, {"formula": "CaAuGe", "space_group": "Pnma", "share_of_atoms": 0.35, "formation_energy_eV_per_atom": -0.788, "structure_is_from": "the Materials Project"}, {"formula": "Cu3Au", "space_group": "Pm-3m", "share_of_atoms": 0.133, "formation_energy_eV_per_atom": -0.041, "structure_is_from": "the Materials Project"}, {"formula": "Ge", "share_of_atoms": 0.128}], "energy_above_that_mixture_meV_per_atom": 54}, "structure": {"cell": {"a": 4.386, "c": 10.418}, "sites": [["Ca", "2g", 0, 0.5, 0.2488], ["Cu", "1a", 0, 0, 0], ["Au", "1c", 0.5, 0.5, 0.5], ["Au", "1d", 0, 0, 0.5], ["Au", "2g", 0, 0.5, 0.8742], ["Ge", "1b", 0.5, 0.5, 0], ["Ge", "2g", 0, 0.5, 0.6366]], "relaxed_in": "r²SCAN", "before_relaxation": {"source": "a calculated one from the Alexandria database", "space_group": "P-4m2", "cell": {"a": 4.468, "c": 10.429}, "sites": [["Ca", "2g", 0, 0.5, 0.2478], ["Cu", "1a", 0, 0, 0], ["Au", "1c", 0.5, 0.5, 0.5], ["Au", "1d", 0, 0, 0.5], ["Au", "2g", 0, 0.5, 0.8747], ["Ge", "1b", 0.5, 0.5, 0], ["Ge", "2g", 0, 0.5, 0.6348]]}}, "notes_on_the_results": {"notes": ["No lower state came from starting with parallel spins."]}, "run_times": {"relaxation_and_ground_state": ["The learned potential PET-MAD, first guess at the structure, which DFT may not use (10 atoms): 11 s on 4 vCPUs (AMD EPYC).", "Our DFT code, r²SCAN single point, 5 runs (10 atoms): from 16 s (192 k-points, light settings) to 32 s (432 k-points) on 4 vCPUs (AMD EPYC), summing to 2.0 min.", "Our DFT code, r²SCAN relaxation (10 atoms, 196 k-points, 5 steps): 15 s on 16 vCPUs (AMD EPYC).", "Our DFT code, r²SCAN single point with band energies (10 atoms, 256 k-points, bands at 115 k-points): 23 s on 16 vCPUs (AMD EPYC).", "Our DFT code, r²SCAN single point with density of states (10 atoms, 147 k-points, 1,176-point k-mesh for the density of states): 14 s on 16 vCPUs (AMD EPYC).", "Our DFT code, r²SCAN+SOC single point with density of states (10 atoms, 147 k-points, 1,176-point k-mesh for the density of states): 50 s on 16 vCPUs (AMD EPYC).", "Together these used 36 vCPU-minutes."]}}